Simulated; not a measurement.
{"formula": "Zr2Rh5In", "space_group": "Pbam", "property": "optical response and colour of a metal", "method": {"name": "r²SCAN", "program": "dft", "known_error": "In our tests on 21 metals, its reflectance near 633 nm missed the measured one by 4 percentage points in the median, but by 19 to 28 in copper, TiN and AuAl₂, and in an earlier test by 38 in VN."}, "notes": ["The spectrum is that of independent particles, without local fields or spin–orbit coupling. The free electrons' damping isn't calculated, but taken as 0.1 eV. The transitions between bands are smeared by 0.1 eV, and their lifetimes, which would smooth peaks and dips, are left out.", "A reflectance is a flat surface's at normal incidence, and the colour is that of its mirror reflection in daylight. They and ε are means over polarisations. The film is free-standing and has that mean ε, and the sunlight is AM1.5G. The sphere is far smaller than the wavelength, and a value for a range is a mean over photon energy.", "The lowest plasmon is taken as the first energy at which ε₁ rises through zero with an ε₂ under 2, or under 5 if that zero is sharp. The strongest peak of energy loss can lie far higher. Over 8 eV ε₁ often grazes zero, so the plasmon can be many eV wide, and another zero could have counted. Its energy hasn't been tested against measurement."], "values": {"unscreened_plasma_energy_of_free_electrons_eV": 3.19, "least_unscreened_plasma_energy_over_polarisations_eV": 2.82, "polarisation_of_plasmon_and_onset": "along a", "lowest_plasmon_eV": 12.56, "interband_onset_eV": null, "reflectance_percent": {"450 nm": 57, "550 nm": 56, "633 nm": 55, "650 nm": 55}, "permittivity_at_633_nm": {"ε1": 15, "ε2": 29}, "interband_ε2": {"0.5 eV": 56, "0.75 eV": 34, "1 eV": 25, "1.25 eV": 18, "1.5 eV": 21, "2 eV": 29, "3 eV": 26, "5 eV": 9.7}, "colour_CIELAB": {"L*": 80, "a*": 0, "b*": -1, "C*": 1}, "sunlight_absorbed_by_an_opaque_piece_percent": 45, "daylight_through_a_10_nm_film_percent": 14, "width_of_hyperbolic_range_eV": 0.0, "absorption_of_a_small_sphere_in_water_um2_per_um3": {"400 to 700 nm": 7.9, "700 to 1350 nm": 4.0}, "mean_interband_ε2_from_800_to_2500_nm": 28}, "structure": {"cell": {"a": 5.586, "b": 11.124, "c": 4.111}, "sites": [["Zr", "4g", 0.1918, 0.1393, 0], ["Rh", "2b", 0, 0, 0.5], ["Rh", "4g", 0.2125, 0.3812, 0], ["Rh", "4h", 0.0505, 0.7509, 0.5], ["In", "2d", 0, 0.5, 0.5]], "relaxed_in": "r²SCAN", "starting_structure": "a calculated one from the Alexandria database"}, "ground_state": {"method": "r²SCAN", "program": "dft", "energy_above_hull_meV_per_atom": 0, "magnetic_order": "none"}, "notes_on_the_results": {"notes": ["The free electrons' plasma energy is 3.19 eV (3.6 along a, 2.8 along b and 3.1 along c). The plasmon is given for light polarised along a, where the crystal conducts best. That polarisation's ε₁ first rises through zero at 0.97 eV, but with an ε₂ of 27 that is too damped to count as a plasmon. The lowest zero that is sharp, or has little loss, is the plasmon at 12.56 eV.", "Up to 8 eV, the mean ε₂ of the transitions between bands has a local peak of 30 at 2.2 eV. For light polarised along a, the ε₂ of the transitions between bands is already over 1 at 0.3 eV, the lowest energy that is looked at, so no onset is given. A clear window, in which it stays under 1 just above the plasmon, is looked for only where the plasmon lies under 5 eV.", "Between 0.5 and 5 eV, a small sphere of it in water absorbs with its most prominent peak at 1.22 eV, where its cross-section for each volume is 4.7 μm² per μm³ and ε is 5.4 + 19i for the polarisation that absorbs most. By 5 eV that cross-section has risen further, to 53. The sphere's plasmon needs ε₁ near −3.5 and a small ε₂.", "From 0.52 eV to 1.01 eV, ε₁ is negative for one polarisation and positive for another, and that is the widest of several such stretches. But to count as hyperbolic it has to be larger in size than ε₂ in both, and no such range is 0.05 eV wide. Within that stretch it comes nearest at 0.80 eV, where ε is −2.6 + 38i along a, 13 + 34i along b and −13 + 30i along c."]}, "run_times": {"this_property": ["r²SCAN single point with independent-particle optics (16 atoms, 240 k-points, 120-point k-mesh for the optics, 271 bands, k·p interpolation between the k-points): 3.6 min on 4 vCPUs (Intel Xeon)."]}}